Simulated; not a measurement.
{"formula": "Pb3Ga3Ge2SbO14", "space_group": "P321", "property": "electric field gradients and quadrupole couplings", "method": {"name": "r²SCAN", "program": "dft", "known_error": "In our tests on 74 crystals, 83 quadrupole couplings of various elements lay typically 10% from the measured ones, and within 25% four times in five, though small ones can be far off."}, "notes": ["The gradients are for atoms at rest. Vzz is the tensor's principal value of largest size. A coupling is the size of eQVzz/h, for the isotope's tabulated quadrupole moment Q (Stone, IAEA, INDC(NDS)-0833, 2021). A site's number counts its element's sites in the structure's order.", "Spin–orbit coupling is left out, which can move the gradients at and beside Pb and Sb. In our tests it moved some heavy elements' by next to nothing, and Bi's in Bi₂Se₃ by over half.", "We haven't compared a gradient at Pb with measurement, so the known error doesn't cover it.", "The remaining notes are on the crystal's structure and ground state.", "The gap in r²SCAN is typically 20 to 30% too narrow, by our tests.", "With spin–orbit coupling a gap in r²SCAN is usually too narrow, so it needn't be nearer the real one than the gap without."], "caution": "Some of these results are doubtful; see the notes after them.", "values": {"sites": {"Pb": {"Vzz_1e21_V_per_m2": 11.8, "asymmetry": 0.3}, "Ga": {"Vzz_1e21_V_per_m2": -4.77, "asymmetry": 0.18, "isotope": "69Ga", "quadrupole_coupling_size_MHz": 19.7, "highest_NQR_line_MHz": 9.91}, "Ge": {"Vzz_1e21_V_per_m2": -6.02, "asymmetry": 0.0, "isotope": "73Ge", "quadrupole_coupling_size_MHz": 28.5, "highest_NQR_line_MHz": 4.75}, "Sb": {"Vzz_1e21_V_per_m2": -3.74, "asymmetry": 0.0, "Vzz_axis": "along c", "isotope": "121Sb", "quadrupole_coupling_size_MHz": 49.1, "highest_NQR_line_MHz": 14.7}, "O1": {"Vzz_1e21_V_per_m2": 8.45, "asymmetry": 0.0, "isotope": "17O", "quadrupole_coupling_size_MHz": 5.23, "highest_NQR_line_MHz": 1.57}, "O2": {"Vzz_1e21_V_per_m2": -8.26, "asymmetry": 0.91, "isotope": "17O", "quadrupole_coupling_size_MHz": 5.12, "highest_NQR_line_MHz": 1.37}, "O3": {"Vzz_1e21_V_per_m2": 8.26, "asymmetry": 0.44, "isotope": "17O", "quadrupole_coupling_size_MHz": 5.11, "highest_NQR_line_MHz": 1.48}}}, "structure": {"cell": {"a": 8.465, "c": 5.126}, "sites": [["Pb", "3e", 0.4207, 0, 0], ["Ga", "3f", 0.7523, 0, 0.5], ["Ge", "2d", "1/3", "2/3", 0.4758], ["Sb", "1a", 0, 0, 0], ["O", "2d", "1/3", "2/3", 0.8114], ["O", "6g", 0.0903, 0.2164, 0.7692], ["O", "6g", 0.1655, 0.7041, 0.3308]], "relaxed_in": "r²SCAN", "starting_structure": "a calculated one from the Materials Cloud three-dimensional crystals database, as copied in the data set Massive Atomic Diversity"}, "ground_state": {"method": "r²SCAN", "program": "dft", "energy_above_hull_meV_per_atom": 0, "magnetic_order": "none"}, "notes_on_the_results": {"notes": ["By Löwdin's projections, Sb's p orbital along the axis of Vzz holds 0.59 electrons, and the two across it 0.58 each on average. These counts move charge from anions to cations, so they compare only between sites with like neighbours, and to about 0.03 electron. In our tests an imbalance of under 0.2 electron followed the gradient poorly.", "Where the asymmetry is near 1, Vzz's sign and axis say little."]}, "run_times": {"this_property": ["r²SCAN single point with electric field gradients (23 atoms, 180 k-points): 14 s on 16 vCPUs (AMD EPYC).", "r²SCAN single point (23 atoms, 180 k-points): 24 s on 16 vCPUs (AMD EPYC).", "Together these used 10 vCPU-minutes."]}}